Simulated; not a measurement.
{"title": "Dissociative adsorption, on bare Ru(0001): Pt(MeCp)Me₃ dissociates at a C–H bond of the ring's methyl", "sort": "dissociative adsorption", "process": "Steps of this sort occur in chemical vapour and atomic layer deposition. These molecules and this surface are one of many combinations that were calculated for comparison, and need not be a working process.", "equation": "Pt(MeCp)Me₃ → C₉H₁₅Pt* + H*", "notation": "A star marks what is bound to the surface. MeCp is methylcyclopentadienyl and Me is methyl.", "surface": "bare Ru(0001)", "molecules": ["Pt(MeCp)Me₃, trimethyl(methylcyclopentadienyl)platinum"], "series": [{"series": "on several surfaces: Pt(MeCp)Me₃ dissociates at a C–H bond of the ring's methyl", "what_changes": "the surface", "here": "bare Ru(0001)"}], "method": {"slab": "The slab was cut from the bulk crystal, with 4 atomic layers. The lowest 2 are held at the bulk's places. The cell has r²SCAN+rVV10's own lattice constants. For this record DFT relaxed all but the 32 held atoms of the slab's 64 (Ru₆₄), in a periodic cell of 10.79 by 10.79 Å at 120° (1.01 nm²) that is 25 Å high.", "dft": "Plane-wave PAW DFT in our DFT code, with a cutoff of 570 eV (around which the plane waves fade out), a 3×3 mesh of k-points shifted from Γ by 0.5 and 0.5 of a step, Gaussian smearing of 0.2 eV and a dipole correction. Each gas is one molecule in a box, at the same cutoff. Structures were converged on r²SCAN+rVV10's own forces, to 0.03 eV/Å unless a doubt says otherwise, by our optimiser, in which a learned potential only chooses the next point. Each energy is then a single point with a search for lower electronic states, magnetic ones included. The values in rev-vdW-DF2 and RPBE are such single points on r²SCAN+rVV10's structures, and not those methods' own minima or saddles. RPBE has no dispersion term, so can put a state that dispersion binds, as it does a large adsorbed molecule, far too high.", "search": "Paths were searched with the potential PET-MAD (PET-MAD-S 1.6, learned from r²SCAN without spin), with D3(BJ) added. From 3 choices of reacting atoms it relaxed 224 poses with the bonds half made, tried to climb from 32 of them to saddles, and drove the bonds from 20 other starts, and found 37 paths, repeats included. The choices were of these sorts: over one Ru atom; with the molecule's H brought to a Ru atom bonded to nine Ru, and its C to a Ru atom bonded to nine Ru. A second learned potential made 167 further searches for saddles and relaxed 200 poses of the adsorbed gas. The path that is given began as the second potential's proposal. 6 of the lowest paths were then tried in DFT. The record gives one that runs downhill from the gas if there is one, and otherwise the lowest, preferring those without side reactions. Each saddle has a negative curvature in DFT, and was followed down on both sides. A lower path, or another reaction altogether, may exist. Any barrier between the gas and the path's start wasn't searched for in DFT.", "zero_point_terms": "They are harmonic, from the vibrations of 7 atoms at and around the reacting bonds, with all the others held. Each is for r²SCAN+rVV10's own states, and needn't suit a method whose value is between others. None is given for a value whose free molecule isn't wholly among those atoms.", "warnings": "The optimiser's points go through the program's interface for dynamics, which can warn of a trajectory's energy whenever the search jumps to an unrelated structure. A real change of electronic state at a given structure shows against its single point, and is then listed as a doubt."}, "known_errors": ["This sort of step missed our check against measurements. Against 10 barriers from the gas to the dissociation of H₂, CH₄ and NH₃ on elemental metals, derived from experiments, r²SCAN+rVV10 was off by 0.34 eV on average (55% of their mean size), and too low in 9. Of 24 differences over 0.3 eV between those cases, r²SCAN+rVV10 had the right sign in 24, and was off by 0.26 eV (35%) on average. Most of the references are for a rigid face, where ours relaxes. That of H₂ on Ru is on the way in from the gas, where ours is a later saddle. No precursor was checked.", "In 97 random steps of this kind, searched with one potential, a second search with twice the tries found a path more than 0.1 eV lower, or one with no barrier, in 16, where barriers averaged 0.9 eV. Three slower ones hadn't ended, and neither search can find a mechanism that wasn't among its routes.", "On our structures, mostly of non-metals, VASP's single points repeated 133 of r²SCAN+rVV10's barriers to 0.008 eV on average (1% of their mean size), and 159 reaction energies to 0.012 eV (1%). A finer k-mesh moved such values by under 0.01 eV on average (under 1%), and by 0.17 eV at most.", "Energies are electronic ones, extrapolated to no smearing, with no zero-point, thermal or entropy terms and no spin–orbit coupling. They hold for this slab and coverage, and the slab's size wasn't varied for this case."], "reacting_bonds": {"site_and_mechanism": "with the molecule's H brought to a Ru atom bonded to nine Ru, and its C to a Ru atom bonded to nine Ru (as the search began, since a pair that it drew together doesn't meet on the path)", "bonds_to_break": ["H73–C68"], "pairs_that_the_search_drew_together": ["H73–Ru55", "C68–Ru51"]}, "outcome": "One saddle was found on the path.", "values": [{"quantity": "barrier", "definition": "The energy of the saddle less that of the path's start.", "eV": {"r²SCAN+rVV10": 0.17, "rev-vdW-DF2": 0.17, "RPBE": 0.26}, "agreement": "The slab's 2 methods with dispersion span 0.00 eV, or 0% of r²SCAN+rVV10's value.", "zero_point_term_to_add_eV": {"r²SCAN+rVV10": -0.13}}, {"quantity": "saddle's energy from the gas", "definition": "The energy of the saddle less that of the reactants apart. It's negative where the saddle lies below the gas's level.", "eV": {"r²SCAN+rVV10": -1.61, "rev-vdW-DF2": -1.22, "RPBE": 0.88}, "agreement": "The slab's 2 methods with dispersion agree on the sign, and span 0.39 eV, or 24% of r²SCAN+rVV10's value. RPBE, without dispersion, has the opposite sign to r²SCAN+rVV10."}, {"quantity": "reverse barrier", "definition": "The energy of the saddle less that of the path's end.", "eV": {"r²SCAN+rVV10": 0.79, "rev-vdW-DF2": 0.73, "RPBE": 0.69}, "agreement": "The slab's 2 methods with dispersion span 0.06 eV, or 8% of r²SCAN+rVV10's value.", "zero_point_term_to_add_eV": {"r²SCAN+rVV10": -0.03}}, {"quantity": "largest rise", "definition": "Each method's own largest rise from one state to a later one, between the reactants and the products, among the states that it calculated. In r²SCAN+rVV10 it's from the path's start to the saddle.", "eV": {"r²SCAN+rVV10": 0.17, "rev-vdW-DF2": 0.17, "RPBE": 0.88}, "agreement": "The slab's 2 methods with dispersion span 0.00 eV, or 0% of r²SCAN+rVV10's value.", "zero_point_term_to_add_eV": {"r²SCAN+rVV10": -0.13}}, {"quantity": "adsorption energy", "definition": "The energy of the path's start less that of the reactants apart. It's negative where the gas binds, before it reacts. Only places near the reacting sites were searched.", "eV": {"r²SCAN+rVV10": -1.77, "rev-vdW-DF2": -1.39, "RPBE": 0.61}, "agreement": "The slab's 2 methods with dispersion agree on the sign, and span 0.38 eV, or 21% of r²SCAN+rVV10's value. RPBE, without dispersion, has the opposite sign to r²SCAN+rVV10."}, {"quantity": "reaction energy", "definition": "The energy of the path's end less that of the reactants apart. It's negative where the step releases energy. The product is the minimum in which this path ends, and may not be the lowest.", "eV": {"r²SCAN+rVV10": -2.39, "rev-vdW-DF2": -1.95, "RPBE": 0.19}, "agreement": "The slab's 2 methods with dispersion agree on the sign, and span 0.44 eV, or 18% of r²SCAN+rVV10's value. RPBE, without dispersion, has the opposite sign to r²SCAN+rVV10."}, {"quantity": "reaction energy to the lowest product found", "definition": "The same equation's energy, to the lowest product of a separate search over sites and conformers, which a learned potential proposed and DFT relaxed. No path to that product was calculated. This case's series take this value. Its route or site, before it relaxed: with the molecule's H brought to a Ru atom bonded to nine Ru, and its C to a Ru atom bonded to nine Ru. In it C68 is bonded to H75, H74, C67 and Ru62; H73 is bonded to Ru56, Ru51 and Ru55.", "eV": {"r²SCAN+rVV10": -2.52, "rev-vdW-DF2": -2.08, "RPBE": 0.05}, "agreement": "The slab's 2 methods with dispersion agree on the sign, and span 0.44 eV, or 17% of r²SCAN+rVV10's value. RPBE, without dispersion, has the opposite sign to r²SCAN+rVV10."}], "rate_constants": {"about": "log₁₀ of rates in s⁻¹ over one saddle at one site, by harmonic transition-state theory. Each takes its method's energies, and r²SCAN+rVV10's quantum vibrations of the atoms that the zero-point terms cover, with those under 50 cm⁻¹ raised to that. The spread is that of the methods with dispersion. It isn't the whole error, since tunnelling, other paths, anharmonic motion and the other atoms' entropy are left out. None is given where a barrier is too low for the theory, or from a molecule that the method binds by under 3kT. They haven't been checked against measurements, and aren't rates of growth or etching.", "tables": [{"of": "Backwards from the path's end over the saddle.", "rates": [{"celsius": 100, "log10_per_second": {"r²SCAN+rVV10": 3.0, "rev-vdW-DF2": 3.7, "RPBE": 4.3}, "spread_in_decades": 0.7}, {"celsius": 200, "log10_per_second": {"r²SCAN+rVV10": 5.2, "rev-vdW-DF2": 5.8, "RPBE": 6.3}, "spread_in_decades": 0.6}, {"celsius": 300, "log10_per_second": {"r²SCAN+rVV10": 6.7, "rev-vdW-DF2": 7.2, "RPBE": 7.6}, "spread_in_decades": 0.5}, {"celsius": 400, "log10_per_second": {"r²SCAN+rVV10": 7.8, "rev-vdW-DF2": 8.2, "RPBE": 8.5}, "spread_in_decades": 0.4}]}]}, "states": {"about": "All of these are r²SCAN+rVV10's, unless a key names another method. An atom's number is its place in the cell, and a bonded neighbour is any atom within about 1.3 times the sum of the covalent radii, which at a saddle can be a mere contact. Energies count from the surface before the step, with any arriving gas far away. An imaginary wavenumber is from DFT's curvature along a direction that the optimiser's model gave, so its size is a lower limit. Stiff vibrations are the harmonic ones above 1300 cm⁻¹, of the atoms around the reacting bonds alone. Where a molecule has no bound empty level, its LUMO is a state of its box. A d band's centre is taken from 10 eV below the Fermi level to 5 eV above. The dipole is the whole cell's, and is positive where its positive end is on top.", "in_order": [{"state": "the surface before the step", "is": "a minimum", "bonded_neighbours_Å": {"Ru51": "9 Ru at 2.57 to 2.70", "Ru55": "9 Ru at 2.57 to 2.70"}, "bader_charges_e": {"Ru51": -0.06, "Ru55": -0.06}, "work_function_eV": 5.15, "d_band_centres_from_the_fermi_level_eV": {"Ru51": -1.65, "Ru55": -1.65}, "dipole_e_Å": 0.02}, {"state": "the arriving gas", "is": "a molecule of PtC₉H₁₆", "lengths_Å": {"H73–C68": 1.09}, "stiff_vibrations_per_cm": [1330, 1405, 1480, 1483, 3030, 3089, 3114], "bonded_neighbours_Å": {"C68": "H73 1.09, H74 1.09, H75 1.09, C67 1.49", "H73": "C68 1.09"}, "bader_charges_e": {"C68": 0.06, "H73": 0.01}, "homo_lumo_gap_eV": {"r²SCAN+rVV10": 4.37}}, {"state": "the path's start", "is": "a minimum", "energy_eV": -1.77, "lengths_Å": {"H73–C68": 1.13, "H73–Ru55": 3.61, "C68–Ru51": 2.75}, "stiff_vibrations_per_cm": [1351, 1422, 1519, 2589, 3022, 3120], "bonded_neighbours_Å": {"Ru51": "H73 2.01, 9 Ru at 2.55 to 2.74", "Ru55": "C69 2.34, 9 Ru at 2.60 to 2.74", "C68": "H74 1.09, H75 1.09, H73 1.13, C67 1.49", "H73": "C68 1.13, Ru51 2.01"}, "bader_charges_e": {"Ru51": -0.02, "Ru55": 0.04, "C68": 0.01, "H73": -0.01, "sum over the atoms from the gas": -0.09}, "work_function_eV": 3.36, "dipole_e_Å": 1.0, "other_bonds_since_the_reactants": "Ru50–C66, Ru51–H73, Ru54–C70, Ru54–C71 and Ru55–C69 formed"}, {"state": "the saddle", "is": "a saddle", "energy_eV": -1.61, "lengths_Å": {"H73–C68": 1.4, "H73–Ru55": 3.83, "C68–Ru51": 2.3}, "imaginary_wavenumber_per_cm": 828, "stiff_vibrations_per_cm": [1445, 1869, 3042, 3112], "bonded_neighbours_Å": {"Ru51": "H73 1.68, C68 2.30, 9 Ru at 2.65 to 2.75", "Ru55": "C69 2.23, 9 Ru at 2.56 to 2.78", "C68": "H74 1.09, H75 1.09, H73 1.40, C67 1.47, Ru51 2.30", "H73": "C68 1.40, Ru51 1.68"}, "bader_charges_e": {"Ru51": 0.04, "Ru55": 0.08, "C68": -0.09, "H73": 0.0, "sum over the atoms from the gas": -0.2}, "work_function_eV": 3.4, "dipole_e_Å": 0.98, "other_bonds_since_the_reactants": "Ru50–C66, Ru54–C70, Ru54–C71 and Ru55–C69 formed"}, {"state": "the path's end", "is": "a minimum", "energy_eV": -2.39, "lengths_Å": {"H73–C68": 2.41, "H73–Ru55": 4.33, "C68–Ru51": 2.17}, "stiff_vibrations_per_cm": [1307, 1460, 3050, 3126], "bonded_neighbours_Å": {"Ru51": "H73 1.87, C68 2.17, 9 Ru at 2.65 to 2.77", "Ru55": "C69 2.25, 9 Ru at 2.57 to 2.75", "C68": "H75 1.09, H74 1.09, C67 1.44, Ru51 2.17", "H73": "Ru63 1.85, Ru52 1.85, Ru51 1.87"}, "bader_charges_e": {"Ru51": 0.17, "Ru55": 0.08, "C68": -0.11, "H73": -0.26, "sum over the atoms from the gas": -0.53}, "work_function_eV": 3.53, "dipole_e_Å": 0.9, "other_bonds_since_the_reactants": "Ru50–C66, Ru51–H73, Ru52–H73, Ru54–C70, Ru54–C71, Ru55–C69 and Ru63–H73 formed"}]}, "structures": {"about": "Positions in Å of the reacting groups and the atoms that hold them, with the vacuum along +z. The slab is periodic in its plane, so two bonded atoms may be printed a cell apart. The minima and saddles are r²SCAN+rVV10's.", "the path's start": "Ru50 -0.02 3.10 12.32; Ru51 -1.39 5.47 12.31; Ru52 -2.71 7.81 12.30; Ru54 2.69 3.12 12.40; Ru55 1.35 5.47 12.35; Ru63 -4.07 5.45 12.30; Pt65 1.52 3.72 16.63; C66 0.37 3.16 14.57; C67 0.37 4.62 14.63; C68 -0.82 5.44 15.00; C69 1.74 5.07 14.62; C70 2.63 3.90 14.51; C71 1.77 2.71 14.45; H72 -0.46 2.53 14.86; H73 -1.69 5.36 14.29; H74 -0.57 6.49 15.12; H75 -1.28 5.06 15.92; H76 2.06 6.07 14.90; H77 3.67 3.92 14.81; H78 2.09 1.71 14.73; C79 0.23 4.38 18.06; H80 0.08 5.45 17.90; H81 0.62 4.22 19.07; H82 -0.71 3.84 17.95; C83 3.02 4.43 17.81; H84 3.00 5.52 17.77; H85 3.96 4.06 17.40; H86 2.92 4.10 18.85; C87 1.64 1.98 17.69; H88 0.83 1.33 17.35; H89 2.60 1.52 17.47; H90 1.55 2.14 18.76", "the saddle": "Ru50 -0.03 3.08 12.30; Ru51 -1.36 5.46 12.40; Ru52 -2.72 7.81 12.31; Ru54 2.68 3.13 12.40; Ru55 1.36 5.49 12.30; Ru63 -4.08 5.45 12.31; Pt65 1.28 3.92 16.58; C66 0.25 3.16 14.51; C67 0.09 4.62 14.45; C68 -1.16 5.35 14.69; C69 1.44 5.21 14.51; C70 2.43 4.11 14.49; C71 1.70 2.85 14.49; H72 -0.52 2.48 14.84; H73 -2.13 5.88 13.83; H74 -0.99 6.29 15.21; H75 -1.88 4.74 15.23; H76 1.64 6.21 14.84; H77 3.46 4.24 14.80; H78 2.09 1.89 14.80; C79 -0.10 4.69 17.87; H80 -0.23 5.75 17.62; H81 0.21 4.61 18.91; H82 -1.04 4.15 17.73; C83 2.70 4.72 17.79; H84 2.68 5.81 17.68; H85 3.67 4.34 17.46; H86 2.54 4.46 18.84; C87 1.32 2.26 17.76; H88 0.55 1.58 17.39; H89 2.30 1.80 17.64; H90 1.14 2.49 18.80", "the path's end": "Ru50 -0.01 3.09 12.31; Ru51 -1.34 5.45 12.41; Ru52 -2.70 7.85 12.32; Ru54 2.70 3.11 12.40; Ru55 1.36 5.47 12.31; Ru63 -4.11 5.42 12.32; Pt65 1.37 3.87 16.59; C66 0.40 3.08 14.52; C67 0.25 4.53 14.50; C68 -1.00 5.25 14.54; C69 1.59 5.12 14.52; C70 2.58 4.02 14.49; C71 1.85 2.76 14.49; H72 -0.37 2.39 14.84; H73 -2.78 6.28 13.28; H74 -0.92 6.25 14.96; H75 -1.83 4.69 14.97; H76 1.80 6.13 14.84; H77 3.61 4.15 14.82; H78 2.25 1.81 14.82; C79 -0.04 4.66 17.82; H80 -0.18 5.70 17.53; H81 0.25 4.61 18.87; H82 -0.97 4.10 17.66; C83 2.77 4.68 17.83; H84 2.75 5.77 17.69; H85 3.74 4.28 17.53; H86 2.58 4.44 18.87; C87 1.39 2.23 17.80; H88 0.62 1.55 17.43; H89 2.38 1.76 17.71; H90 1.19 2.48 18.84"}, "run_times": ["search for the step's paths with the learned potential PET-MAD and D3(BJ) (90 atoms): 2,054 s on 16 vCPUs (AMD EPYC).", "first guesses at the step's saddles with the learned potential PET-MAD and D3(BJ) (90 atoms): 246 s on 16 vCPUs (Intel Xeon).", "searches for saddles and their ends with a learned potential, and not DFT, 3 runs (90 atoms): 11 to 72 s each on one shared H100.", "turning groups about their bonds, with no energies: 2 s on 4 vCPUs (Intel Xeon).", "relaxations with a learned potential, and not DFT, 2 runs (90 atoms): 37 to 48 s each on one shared H100.", "checks of the proposed structures with the learned potential PET-MAD and D3(BJ), 2 runs (90 atoms): 18 to 100 s each on 8 vCPUs (AMD EPYC, Intel Xeon).", "r²SCAN+rVV10 relaxation in our DFT code, with the learned potential PET-MAD choosing the steps, 9 runs (64 to 90 atoms): 115 to 611 s each on 16 vCPUs (AMD EPYC, Intel Xeon).", "r²SCAN+rVV10 single point in our DFT code, with a search for lower electronic states, 12 runs (64 to 90 atoms): 814 to 2,379 s each on 16 vCPUs (AMD EPYC, Intel Xeon).", "r²SCAN+rVV10 relaxation of a molecule in our DFT code, with the learned potential PET-MAD choosing the steps (26 atoms): 58 s on 8 vCPUs (AMD EPYC).", "r²SCAN+rVV10 single point of a molecule in our DFT code, with a search for lower electronic states (26 atoms): 50 s on 8 vCPUs (AMD EPYC).", "r²SCAN+rVV10 search for saddles and their ends in our DFT code, with the learned potential PET-MAD choosing the steps (90 atoms): 7,835 s on 16 vCPUs (Intel Xeon).", "search for the lowest product with the learned potential PET-MAD and D3(BJ) (90 atoms): 451 s on 16 vCPUs (AMD EPYC).", "rev-vdW-DF2 single point in our DFT code, with a search for lower electronic states, 2 runs (64 to 90 atoms): 404 to 439 s each on 16 vCPUs (AMD EPYC, Intel Xeon).", "RPBE single point in our DFT code, with a search for lower electronic states, 2 runs (64 to 90 atoms): 859 to 1,007 s each on 16 vCPUs (Intel Xeon).", "rev-vdW-DF2 single point of a molecule in our DFT code, with a search for lower electronic states (26 atoms): 46 s on 8 vCPUs (AMD EPYC).", "RPBE single point of a molecule in our DFT code, with a search for lower electronic states (26 atoms): 22 s on 8 vCPUs (AMD EPYC).", "rev-vdW-DF2 single points on 3 structures in our DFT code, with a search for lower electronic states (90 atoms): 3,259 s on 16 vCPUs (Intel Xeon).", "RPBE single points on 3 structures in our DFT code, with a search for lower electronic states (90 atoms): 1,202 s on 16 vCPUs (AMD EPYC).", "r²SCAN+rVV10 force constants by finite differences in our DFT code, 4 runs (64 to 90 atoms): 781 to 3,073 s each on 16 vCPUs (AMD EPYC, Intel Xeon).", "r²SCAN+rVV10 force constants by finite differences in our DFT code (26 atoms): 561 s on 8 vCPUs (Intel Xeon)."]}